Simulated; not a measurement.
{"material": "amorphous Si₄₂Al₂₃Mg₂₃Sr₁₂ oxynitride with 44% N", "nominal_atomic_percent": {"Al": 10.19, "Mg": 10.19, "N": 24.52, "O": 31.2, "Si": 18.6, "Sr": 5.31}, "how_its_cells_were_made": "The learned potential PET-MAD-S 1.6 cooled 6 melts of about 98 atoms (starting temperature 3700 to 4300 K) at 82 to 94 K/ps, with its pressure corrected to DFT's, to 45% of their starting temperature, and then to 300 K in a few ps. VASP, in r²SCAN+rVV10 without spin, then relaxed each glass's atoms and volume at 0 K. Springs kept the hot anions from pairing. So fast a quench leaves more disorder than a real glass has, and the composition may really crystallise or unmix.", "cell": "Number 5 of 6. One cell's values scatter about the glass's.", "atoms_in_the_cell": {"Al": 10, "Mg": 10, "N": 24, "O": 30, "Si": 18, "Sr": 5}, "structure": {"method": "A learned potential's quench, last relaxed in r²SCAN+rVV10 by our DFT code.", "cubic_cell_side_angstrom": 10.621, "positions_angstrom": {"Al": [[4.98, 4.31, 2.91], [0.19, 7.5, 8.95], [9.26, 10.39, 10.03], [4.23, 0.54, 8.97], [3.65, 2.55, 0.48], [8.18, 4.64, 6.93], [1.01, 1.64, 9.37], [6.94, 3.72, 4.54], [3.51, 7.76, 8.72], [5.74, 9.51, 7.26]], "Mg": [[8.32, 4.43, 2.14], [8.48, 1.61, 2.69], [8.88, 2.9, 10.34], [10.02, 6.57, 5.71], [5.48, 5.26, 7.33], [10.23, 7.0, 2.29], [1.84, 5.36, 4.06], [6.57, 2.25, 8.61], [4.0, 9.33, 4.37], [0.61, 3.21, 1.84]], "N": [[4.9, 2.86, 1.84], [9.72, 0.57, 6.78], [8.59, 3.07, 4.17], [8.69, 5.24, 0.24], [4.09, 0.43, 3.1], [0.37, 0.39, 10.55], [10.4, 8.56, 6.18], [0.42, 6.97, 0.14], [2.06, 6.7, 2.36], [7.75, 9.25, 7.18], [5.59, 2.53, 4.43], [9.98, 4.46, 6.21], [2.75, 1.82, 8.81], [1.6, 6.54, 5.7], [3.69, 4.1, 10.08], [1.79, 7.67, 7.97], [6.65, 1.02, 2.13], [3.4, 6.96, 10.37], [4.82, 1.12, 10.56], [1.99, 4.41, 7.62], [8.42, 1.13, 9.22], [10.33, 5.66, 8.6], [4.71, 7.89, 3.16], [10.44, 2.78, 8.49]], "O": [[9.38, 2.79, 1.55], [6.88, 2.94, 10.51], [5.9, 5.91, 10.28], [3.85, 6.3, 7.62], [8.39, 7.91, 2.73], [4.42, 5.54, 1.66], [10.48, 9.02, 1.89], [2.15, 8.98, 0.65], [7.24, 4.84, 8.46], [6.74, 4.81, 5.87], [1.47, 0.08, 2.52], [5.54, 0.72, 7.77], [9.55, 5.69, 3.84], [8.31, 9.78, 0.77], [2.38, 9.31, 5.58], [9.9, 9.09, 8.79], [8.91, 10.48, 3.41], [7.99, 2.73, 7.17], [5.39, 9.86, 5.59], [4.3, 9.35, 8.59], [2.12, 1.75, 4.35], [5.92, 7.55, 7.31], [3.82, 5.28, 3.92], [7.81, 7.28, 9.2], [8.31, 6.58, 6.67], [0.65, 3.87, 3.71], [0.63, 4.21, 0.22], [2.33, 2.24, 1.64], [4.62, 3.47, 7.62], [6.65, 4.85, 3.15]], "Si": [[2.6, 1.2, 2.93], [9.17, 1.75, 7.85], [2.29, 6.05, 7.19], [7.51, 7.63, 7.62], [0.24, 4.27, 7.71], [9.44, 9.57, 7.2], [3.25, 3.51, 8.52], [7.46, 5.77, 9.8], [5.31, 1.61, 3.05], [2.02, 7.3, 0.75], [0.98, 10.01, 1.14], [3.74, 6.62, 2.82], [1.44, 8.2, 6.27], [9.87, 4.12, 4.51], [10.35, 5.42, 10.32], [4.33, 5.56, 0.02], [8.88, 9.35, 2.23], [6.04, 1.95, 0.82]], "Sr": [[3.89, 1.62, 5.96], [5.33, 9.45, 1.26], [7.4, 0.69, 5.45], [0.4, 0.1, 4.76], [6.77, 7.09, 4.41]]}}, "density": {"method": "The volume that VASP's r²SCAN+rVV10 gave after the learned potential's quench.", "known_error": "It was 4% from the measured density (root mean square) in 45 oxide glasses and dense films.", "g_per_cm3": 3.15}, "thermal_conductivity": {"method": "Calculated by the harmonic theory of Allen and Feldman, in r²SCAN+rVV10 without spin, by our plane-wave PAW DFT code. That relaxed the cell's atoms again at its volume, to 0.003 eV/Å, and found its force constants by perturbation theory, at 500 eV and Γ. They were interpolated to 4×4×4 wavevectors, with the long-ranged forces of the Born charges. A mode's diffusivity sums its couplings to the others by the heat flux, and we gave that sum's delta function a Gaussian's standard deviation of 1.5 meV, which is four spacings of the lower half of the modes. The modes have Bose–Einstein statistics, and the structure is frozen at every temperature. Anharmonicity, the long free paths of sound waves, any electrons' heat and a film's interfaces are left out.", "known_error": "It usually reads low, and it failed its check on films. For about 55 bulk oxide glasses at room temperature, it gave a median 0.8 of the measured value, and 0.65 to 1.1 for eight in ten. About a quarter of those were measured as diffusivities, which we multiplied by our own heat capacities. For 19 oxide and nitride films the median was 0.8 too, but that range was 0.5 to 1.6, and it predicted the changes between one laboratory's films no better than assuming none. In–Zn and In–Ga–Zn oxides read 0.45 to 0.75, and no oxide of Hf or Zr could be checked. Other temperatures are nearly unchecked, and the cold values can be much lower still, as Si₃N₄'s was at 100 K.", "at_300_k_w_per_m_k": 1.01, "along_x_y_and_z_at_300_k_w_per_m_k": [1.1, 1.04, 0.896], "by_temperature_w_per_m_k": {"100 K": 0.451, "150 K": 0.669, "200 K": 0.823, "250 K": 0.933, "300 K": 1.01, "400 K": 1.12, "500 K": 1.18, "600 K": 1.22}}, "dielectric_response": {"method": "Perturbation theory in r²SCAN+rVV10 by our DFT code, on a shifted 2×2×2 mesh, with the ions' part from the harmonic modes at Γ. One soft mode can dominate that part in a cell.", "known_error": "These weren't themselves checked against measurements. In 356 oxide cells both constants were a median 2% above those of a method in VASP, whose static constant erred by about 25% against measured oxides. That one was 1.6 to 1.8 times too high for five of nine films with much La or Zr, and only 0.4 to 0.6 of the four highest measured constants, those of Nb₂O₅, SrTa₂O₆, LaLuO₃ and a bismuth borate.", "electronic_dielectric_constant": 3.25, "static_dielectric_constant": 9.94, "mean_born_charges_e": {"Al": 2.65, "Mg": 2.03, "N": -2.26, "O": -1.93, "Si": 2.94, "Sr": 2.47}}, "run_times": ["r²SCAN+rVV10 relaxation, perturbation theory with a field and Allen–Feldman sums in our DFT code (97 atoms): 436 s on 16 vCPUs (AMD EPYC)."]}